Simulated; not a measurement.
{"formula": "Tl4BiPa3O12", "space_group": "Im-3m", "property": "refractive index and optical absorption", "method": {"name": "r²SCAN by independent particles, moved to HSE06's gap, without excitons, local fields, phonons or spin–orbit coupling", "program": "dft", "known_error": "In our tests on 54 crystals with direct gaps over 1.2 eV, it missed the refractive index measured below the gap by 3% on average, while Abbe numbers were about a quarter too high, and absorption near the edge was often only half the measured."}, "notes": ["r²SCAN misplaces the f levels of Pa, so the transitions from or to them are unreliable.", "The onsets share the error of HSE06's gap. In our three tests on gaps that end in an empty f level, HSE06 without spin–orbit coupling lay 0 to 1.1 eV above the measured optical gap.", "The remaining notes are on the crystal's structure and ground state.", "Few compounds of Pa have been made, so a missing competing phase is likelier than usual.", "Where empty 5f levels set the gap, that in r²SCAN can be far narrower than a hybrid functional's, and we haven't tested it against measurement."], "caution": "Some of these results are doubtful; see the notes after them.", "values": {"refractive_index_at_long_wavelengths": 2.39, "electronic_permittivity": 5.71, "refractive_index_at_589_nm": 2.54, "abbe_number": null, "onset_of_direct_absorption_at_1_per_μm_eV": 1.82, "onset_above_band_gap_eV": 0.03, "onset_of_direct_absorption_at_10_per_μm_eV": 3.7, "direct_absorption_at_589_nm_per_μm": 2.9, "efficiency_of_an_ideal_solar_cell_0.5_μm_thick_by_direct_absorption_percent": 24.6}, "structure": {"cell": {"a": 8.676}, "sites": [["Tl", "8c", 0.25, 0.25, 0.25], ["Bi", "2a", 0, 0, 0], ["Pa", "6b", 0, 0.5, 0.5], ["O", "12d", 0.25, 0, 0.5], ["O", "12e", 0.2466, 0, 0]], "relaxed_in": "r²SCAN", "starting_structure": "a calculated one from the Alexandria database"}, "ground_state": {"method": "r²SCAN", "program": "dft", "energy_above_hull_meV_per_atom": 53, "magnetic_order": "none"}, "notes_on_the_results": {"notes": ["Every transition is moved up by 0.60 eV, which makes the least direct gap 1.79 eV, as in HSE06. That is also its band gap. The calculated cell is nearly 4 copies of a smaller one, whose bands it folds together, so the least direct gap here may be an indirect gap of that smaller cell.", "The transition across r²SCAN's least direct gap, at H in this cell's folded zone, is allowed: its Kane energy 2|p|²/m is 1.00 eV, as a mean over polarisations. That is summed over the 3 transitions within about 0.03 eV of the lowest.", "Up to 9 eV, the mean ε₂, smoothed by 0.1 eV, has peaks of 0.83 at 2.5 eV, 9.5 at 6.9 eV and 8.0 at 7.8 eV.", "Light of 589 nm lies above the direct gap, so the index there is the real part of a complex one, which we haven't tested and which can change fast with the wavelength. The index doesn't rise from 656 nm to 486, where it is 2.58 and 2.49, so it has no Abbe number.", "Sunlight (AM1.5G) offers 19.9 mA/cm² above the band gap of 1.79 eV, of which a film 500 nm thick on a mirror, with no reflection at its front, absorbs 17.9. With only the radiative loss of a perfect absorber with that gap, a film's efficiency would be 24.6%."]}, "run_times": {"this_property": ["HSE06 single point (20 atoms, 4×4×4 k-mesh): 56 s on 16 vCPUs (Intel Xeon).", "r²SCAN single point with independent-particle optics (20 atoms, 4×4×4 k-mesh, 192 bands, k·p interpolation between the k-points): 37 s on 4 vCPUs (Intel Xeon).", "r²SCAN single point with independent-particle optics (20 atoms, 4×4×4 k-mesh, 1 k-point for the optics, 63 empty bands): 14 s on 4 vCPUs (Intel Xeon).", "Together these used 18 vCPU-minutes."]}}